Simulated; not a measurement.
{"formula": "Rh3AuZn4", "space_group": "Pmmm", "property": "orbital make-up of the electronic states", "method": {"name": "r²SCAN, with Löwdin's projections of the states", "program": "our DFT code", "known_error": "In our tests on 61 crystals, our DFT code and VASP agreed within 0.05 eV on a centre and 1 point on a share nine times in ten, but another choice of orbitals often changes a share by 10 to 60% of itself, and typically moves a centre by 0.1 eV, or by 0.3 for an early metal's d and 0.7 for a metal's p."}, "notes": ["Our DFT code projects the states on free atoms' orbitals, made orthogonal by Löwdin's method, and our own script averages over energy, so counts and shares are approximate.", "A shell's centre is the mean energy of the middle 80% of its filled states, over all its element's atoms, and its marks are the means around their 10% and 90% points. Its count includes its share of the bonds, so a formally empty shell has one too.", "In our tests against measurement (in arXiv:1505.05245 and arXiv:2007.11150), r²SCAN put the d states of Zn and Cd 1.6 to 3.2 eV too high.", "Energies are from the Fermi level, and states are counted down to −12 eV, or −17 for Zn 3d. A shell may have gaps between its marks, so its centre is a mean and needn't be a level. Weight in a distant band can pull a mark far out, and the centre too.", "Densities of states are of both spins, and are converged to about 5%, except beside narrow peaks and in dips. Those at the Fermi level are averaged over about 0.1 eV, so beside a steep edge they take in its tail.", "The rest of the states lies in shells that aren't named, such as most elements' outer s, or in no orbital, as between the atoms. Most metals' empty p shells aren't projected on, so their neighbours' counts and shares take in part of that weight.", "These states are calculated without spin–orbit coupling, which would split Au 5d."], "structure": {"cell": {"a": 3.117, "b": 4.202, "c": 8.41}, "sites": [["Rh", "1a", 0, 0, 0], ["Rh", "2r", 0, 0.5, 0.2542], ["Au", "1c", 0, 0, 0.5], ["Zn", "1f", 0.5, 0.5, 0], ["Zn", "1h", 0.5, 0.5, 0.5], ["Zn", "2s", 0.5, 0, 0.2382]], "relaxed_in": "r²SCAN", "starting_structure": "a calculated one from the Alexandria database"}, "values": {"filled_shells": {"Rh 4d": {"electrons_per_atom": 8.8, "centre_eV": -2.02, "lower_mark_eV": -4.8, "upper_mark_eV": -0.7}, "Au 5d": {"electrons_per_atom": 9.8, "centre_eV": -5.25, "lower_mark_eV": -7.4, "upper_mark_eV": -3.1}, "Zn 3d": {"electrons_per_atom": 10.0, "centre_eV": -7.01, "lower_mark_eV": -7.6, "upper_mark_eV": -6.0}}, "states_at_the_fermi_level_per_eV_per_atom": 0.29, "mean_states_per_eV_per_atom_in_ranges_from_the_fermi_level": {"−1.5 to 0 eV": 0.95, "−0.3 to 0 eV": 0.35, "0 to 0.3 eV": 0.24, "0 to 1.5 eV": 0.28}, "shares_at_the_fermi_level_percent": {"Rh 4d": 69, "Au 5d": 2, "Zn 3d": 2, "the rest": 27}, "states_at_the_fermi_level_per_eV_per_atom_of_its_element": {"Rh 4d": 0.53, "Au 5d": 0.048, "Zn 3d": 0.011}}, "ground_state": {"method": "r²SCAN", "program": "our DFT code", "energy_above_hull_meV_per_atom": 7, "magnetic_order": "none"}, "notes_on_the_results": {"notes": ["Within 1.5 eV of the Fermi level the density of states, per eV and atom and averaged over about 0.1 eV, is highest (1.50) at −0.70 eV. It stays above half of that from −2.93 to −0.48 eV, which reaches beyond those 1.5 eV. Within 1.5 eV of the Fermi level it is lowest (0.18) at +0.70 eV."]}, "run_times": {"this_property": ["Our DFT code, r²SCAN single point with density of states (8 atoms, 495 k-points, 2,688-point k-mesh for the density of states): 19 s on 16 vCPUs (AMD EPYC)."]}}